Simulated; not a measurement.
{"formula": "Na2ZnSi3O8", "space_group": "P2_1", "property": "band gap under pressure", "method": {"name": "r²SCAN, from cells of slightly less and more volume with the shape and atoms relaxed, at 0 K", "program": "dft", "known_error": "In our tests of r²SCAN on nine mostly stiff crystals without moments, the gap's dE/d ln V was on average 1.0 eV from the measured one and its dE/dP 7 meV per GPa, though a soft crystal's error per GPa can be many times that."}, "notes": ["The remaining notes are on the crystal's structure and ground state.", "The gap in r²SCAN is typically 20 to 30% too narrow, by our tests."], "structure": {"cell": {"a": 6.39, "b": 8.585, "c": 6.645, "beta": 103.78}, "sites": [["Na", "2a", 0.0895, 0, 0.4703], ["Na", "2a", 0.3309, 0.4392, 0.2181], ["Zn", "2a", 0.4662, 0.6284, 0.6056], ["Si", "2a", 0.0898, 0.1351, 0.9877], ["Si", "2a", 0.2528, 0.8174, 0.8956], ["Si", "2a", 0.3512, 0.3004, 0.7329], ["O", "2a", 0.0788, 0.9603, 0.8857], ["O", "2a", 0.1311, 0.2592, 0.8143], ["O", "2a", 0.1579, 0.6646, 0.9921], ["O", "2a", 0.2499, 0.1509, 0.2082], ["O", "2a", 0.2852, 0.7932, 0.6677], ["O", "2a", 0.2918, 0.4407, 0.5695], ["O", "2a", 0.4348, 0.1433, 0.6493], ["O", "2a", 0.4785, 0.8652, 0.0553]], "relaxed_in": "r²SCAN", "starting_structure": "a measured one from the Crystallography Open Database"}, "values": {"gap_slope_with_pressure_meV_per_GPa": 62.3, "gap_slope_with_log_volume_eV": -3.13, "least_direct_gap_slope_with_log_volume_eV": -3.13, "hydrostatic_bulk_modulus_GPa": 50.2}, "ground_state": {"method": "r²SCAN", "program": "dft", "energy_above_hull_meV_per_atom": 0, "band_gap_eV": 4.69, "magnetic_order": "none"}, "notes_on_the_results": {"notes": ["With 2% less and more volume (steps of 0.02 in ln V), and the shape and atoms relaxed, the pressure changes by +1.06 and −0.95 GPa, which is a bulk modulus of 50.2 GPa. Each 1% of volume changes a by 0.21%, b by 0.35% and c by 0.39%, and the angles too.", "The r²SCAN gap changes by +63 meV when squeezed and by −62 meV when stretched, so dE/d ln V is −3.13 eV and dE/dP is 62.3 meV per GPa.", "The gap stays direct, so the least direct gap has nearly the same slope."]}, "run_times": {"this_property": ["r²SCAN relaxation in a fixed cell, 7 runs (28 atoms, 120 k-points): from 32 s (2 steps) to 74 s (6 steps) on 16 vCPUs (AMD EPYC), summing to 6.1 min.", "r²SCAN single point with band energies, 3 runs (28 atoms, 36 k-points, bands at 55 k-points): 17 to 21 s each on 16 vCPUs (AMD EPYC), summing to 56 s.", "Together these used 1.9 vCPU-hours."]}}